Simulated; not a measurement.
{"formula": "ZrRhZn", "space_group": "Cmcm", "property": "Bader charges", "method": {"name": "r²SCAN, with Bader's analysis of the density", "program": "our DFT code", "known_error": "In our tests on over 100 crystals, our DFT code's and VASP's mean charges of an element differed by 0.01 e in the median, and by about 0.3 e at most, in perchlorates, where our DFT code's match a calculation with all the electrons."}, "notes": ["A Bader charge is not an oxidation state: in a salt it's usually smaller, and in an alloy it also counts how the atoms share the space.", "Our own script averages the atoms' charges, and gives any maximum of the density on a bond between two like atoms of a non-metal or metalloid to those atoms.", "Electrons between the atoms, as in an electride, count as an atom's unless the density has a maximum there."], "values": {"mean_charges_e": {"Zr": 1.62, "Rh": -1.56, "Zn": -0.06}, "mean_basin_volumes_Å3": {"Zr": 14.2, "Rh": 21.9, "Zn": 14.3}}, "structure": {"cell": {"a": 4.224, "b": 9.14, "c": 5.219}, "sites": [["Zr", "4c", 0, 0.2897, 0.25], ["Rh", "4c", 0, 0.5992, 0.25], ["Zn", "4a", 0, 0, 0]], "relaxed_in": "r²SCAN", "starting_structure": "a calculated one, made by putting other elements into a structure from the Materials Project or the Crystallography Open Database and relaxing it with the learned potential PET-OMat"}, "ground_state": {"method": "r²SCAN", "program": "our DFT code", "energy_above_hull_meV_per_atom": 0, "magnetic_order": "none"}, "run_times": {"this_property": ["Our DFT code, r²SCAN single point with Bader charges (6 atoms, 960 k-points): 30 s on 4 vCPUs (AMD EPYC)."]}}